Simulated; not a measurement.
{"material": "amorphous SiO₂/largely crystalline HfO₂ with an oxide layer of 75% Yb and 25% Ti", "family": "dipole layers between amorphous silica and largely crystalline hafnia", "design": {"dopant": "Ti", "codopant": "Yb", "share": 75}, "added_cations_1e14_per_cm2": {"Ti": 1.81, "Yb": 5.44}, "method": "Learned potentials made this structure. NEP89 quenched the two films, and PET-MAD relaxed them, and then, with every mass set to 25 u, melted the middle of the stack at 5000 K, held it at 3200 K for 4.5 ps, cooled it to 1400 K in 9 ps and then to 100 K, and relaxed it. r²SCAN in VASP at 420 eV (PAW, Γ point, dipole correction) then relaxed it for up to 12 steps, towards 0.12 eV/Å. Atoms tagged 0 stayed where the potentials put them, and those tagged 2 moved as one body. A threshold shift is the vacuum step of a blank, which is the same stack with a layer of HfO₂, less this stack's. The learned potential is poor for open 4f shells, so it melted Lu in place of Yb, and only the DFT relaxation tells the two apart. There Yb is trivalent, with its 4f electrons held in the core, so their levels are left out of the gap. Our DFT code has no PAW file of Eu, Gd or Yb with 4f in the core, so VASP calculated these cells. The undoped ones are our DFT code's.", "check_against_measurements": "This method missed its check: for six elements, differences between mean shifts were 0.32 V off, where 0.25 was allowed and predicting no change gives 0.44. That supports a large change's direction, and not its size. The other quantities are unchecked. Measured with Ti alone, in other stacks: about +0.25 V for 1 nm of its oxide (Maeng et al., Applied Physics Letters 96, 082905, 2010). No measured shift was compared for Yb.", "limits": "There is no silicon channel, gate metal or fixed charge, and the layer was put at the interface by hand. The potentials have no explicit long-range electrostatics. PET-MAD's energies favour large dipoles more than r²SCAN's do, so it probably exaggerates differences between layers. The slab's free faces can set its gap. The melt's height is fixed by an assumed volume for each oxide, which the added thickness mostly repeats.", "note": "This is one small glass. Its step scatters from glass to glass by 0.6 to 1.2 V, depending on the layer, so only the mean of many is a prediction. A state's shares are of its weight inside VASP's PAW spheres, and another division would give other shares.", "zero_of_the_shifts": "The blank only adds HfO₂ to HfO₂, which should shift nothing, yet its vacuum step lies 0.26 ± 0.05 V from that of the stack with no layer, for an unknown cause. So the zero of these shifts is unsure by about that much, and those from the blank were mostly more negative than the measured ones. This layer's mean shift is negative from the blank and positive from the stack with no layer, so the calculation doesn't show which way it moves a threshold.", "threshold_shift_of_all_cells_V": {"mean": -0.137, "standard_error": 0.068, "cells": 126, "mean_from_the_stack_with_no_layer": 0.123}, "r2SCAN": {"vacuum_step_hafnia_less_silica_eV": -1.27, "slab_gap_eV": 3.803, "highest_filled_state_shares": {"Si": 0.0, "O": 0.9, "Hf": 0.03, "Yb": 0.06, "Ti": 0.01}, "lowest_empty_state_shares": {"Si": 0.0, "O": 0.08, "Hf": 0.05, "Yb": 0.03, "Ti": 0.84}, "threshold_shift_V": -0.508, "largest_force_left_eV_per_angstrom": 0.321, "dopants": {"Ti": {"effective_coordination_number": 4.44, "oxygen_bond_angstrom": 1.884, "share_of_its_oxygens_on_Si": 0.33, "share_of_its_oxygens_on_Hf": 0.56}, "Yb": {"effective_coordination_number": 5.7, "oxygen_bond_angstrom": 2.231, "share_of_its_oxygens_on_Si": 0.21, "share_of_its_oxygens_on_Hf": 0.79}}, "Si_O_Si_bridges": 42, "oxygens_on_one_Si": 12, "O_O_bonds": 0}, "structure_from_the_learned_potentials": {"cell_angstrom": [10.5, 10.5, 29.0], "elements": "Si O O Si O O O O O O O O O O Si O O O O Si O Si O Si O O O Si O O Si O Si Si O O O O O Si O O Si Si Si Si Si O O O O O O Si Si O O O Si Si Si Si O O O O O O Si Si O O O O O Hf O O Hf Hf O O O Hf Hf O Hf O Hf O O Hf O O O O O O O O O O Hf Hf O Hf O Hf Hf Hf O O Hf O O O O O O O O Hf O O O O O O Hf O O Hf O Hf Hf O Hf O Hf Hf Hf O O O Yb O O O O O Yb O Yb O O Ti Yb Ti O O O Yb Yb O O", "tags": "011000001100101101111111010100100110011011101011111001101100001100000110122221121212221222111222221221211121111121112211121121211222111122212122111111111111111111111", "positions_angstrom": [[5.218, 5.362, 7.939], [3.174, 7.082, 14.338], [10.123, 5.432, 10.141], [4.324, 3.213, 6.05], [1.137, 1.319, 5.866], [6.629, 0.207, 6.069], [0.399, 10.289, 8.02], [4.559, 6.758, 7.38], [0.862, 8.776, 10.111], [4.881, 8.981, 12.493], [2.836, 3.386, 5.408], [2.194, 7.564, 6.596], [1.984, 0.118, 11.883], [7.838, 1.337, 8.186], [1.262, 2.478, 9.208], [0.468, 1.2, 16.151], [4.456, 1.588, 6.179], [8.147, 1.162, 10.675], [4.003, 1.783, 16.088], [10.154, 3.284, 13.995], [5.163, 5.517, 9.518], [4.573, 9.675, 9.32], [4.235, 0.067, 10.592], [0.413, 4.605, 11.319], [0.028, 6.51, 5.448], [0.859, 8.327, 12.722], [10.154, 7.907, 7.601], [0.844, 9.471, 11.619], [5.563, 3.87, 5.174], [4.366, 4.037, 7.473], [3.053, 1.048, 11.047], [4.326, 9.26, 6.228], [7.028, 4.199, 5.876], [8.925, 5.086, 9.081], [8.886, 9.256, 9.464], [3.38, 8.829, 8.592], [7.637, 2.713, 6.084], [8.571, 7.029, 14.903], [8.35, 3.583, 9.345], [1.472, 2.885, 6.145], [5.911, 4.25, 11.547], [7.331, 9.453, 11.705], [7.69, 8.358, 15.036], [0.607, 7.782, 6.278], [4.892, 3.278, 12.473], [0.201, 0.11, 6.399], [8.559, 10.061, 10.821], [1.56, 5.418, 12.143], [1.331, 3.352, 14.012], [9.902, 3.991, 12.465], [5.655, 8.62, 9.898], [1.792, 2.91, 7.736], [9.182, 0.542, 6.088], [6.299, 5.571, 10.674], [8.659, 2.023, 9.362], [9.522, 5.233, 7.497], [7.656, 5.87, 9.76], [2.304, 1.358, 9.652], [10.381, 8.952, 8.833], [7.81, 1.194, 6.584], [5.103, 0.162, 6.62], [3.623, 8.076, 7.167], [1.259, 3.549, 10.412], [10.244, 1.914, 9.166], [5.194, 0.178, 8.228], [0.514, 9.245, 5.564], [6.644, 5.122, 7.171], [0.252, 3.848, 5.672], [9.777, 5.136, 5.91], [6.003, 8.453, 11.476], [3.717, 2.363, 11.7], [8.309, 4.967, 5.188], [0.318, 1.85, 19.583], [5.622, 8.464, 22.001], [5.623, 5.746, 21.817], [2.125, 7.0, 23.398], [2.124, 5.746, 21.817], [5.829, 10.105, 18.174], [0.458, 8.458, 18.435], [5.62, 1.744, 23.39], [0.477, 9.832, 20.126], [3.87, 0.452, 23.755], [3.874, 9.867, 20.08], [7.371, 9.582, 22.287], [0.372, 4.337, 22.304], [2.119, 3.22, 22.008], [1.3, 7.888, 14.581], [7.368, 2.892, 23.824], [9.118, 1.745, 23.392], [9.121, 3.223, 22.011], [2.237, 1.932, 17.912], [5.616, 0.829, 19.764], [7.412, 9.819, 20.148], [7.37, 8.146, 23.82], [2.115, 0.496, 21.803], [9.125, 5.751, 21.823], [9.118, 0.498, 21.804], [2.123, 8.467, 22.0], [2.044, 9.948, 17.957], [0.369, 2.891, 23.826], [5.62, 0.494, 21.802], [9.065, 4.57, 18.034], [3.871, 4.334, 22.297], [2.097, 0.784, 19.648], [0.303, 4.573, 20.206], [5.794, 5.841, 19.665], [3.873, 8.148, 23.819], [1.939, 5.712, 19.628], [7.429, 3.303, 18.474], [9.187, 5.865, 19.692], [0.333, 7.063, 19.904], [3.881, 4.933, 19.999], [5.622, 6.998, 23.399], [8.788, 1.884, 17.802], [9.146, 7.229, 18.081], [3.893, 1.95, 19.846], [7.368, 0.45, 23.759], [3.875, 5.703, 23.772], [9.742, 3.955, 15.432], [2.373, 9.641, 14.743], [5.574, 7.436, 18.462], [3.872, 9.583, 22.283], [7.487, 7.028, 19.979], [6.919, 1.028, 15.526], [7.372, 5.703, 23.777], [3.969, 4.271, 13.408], [9.122, 8.469, 22.009], [6.146, 8.076, 14.662], [9.155, 0.735, 19.677], [5.622, 3.219, 22.005], [0.38, 5.704, 23.78], [2.118, 1.744, 23.391], [2.37, 7.379, 18.538], [4.313, 8.663, 14.35], [7.431, 8.516, 18.543], [7.623, 8.933, 16.568], [0.373, 9.585, 22.285], [0.367, 0.45, 23.76], [9.124, 7.002, 23.405], [2.334, 0.574, 16.242], [7.371, 4.337, 22.302], [1.923, 4.526, 18.006], [3.869, 2.892, 23.82], [0.376, 8.148, 23.819], [9.735, 5.98, 16.189], [5.777, 2.068, 17.977], [6.259, 6.865, 11.666], [9.287, 9.836, 18.219], [4.368, 9.722, 16.207], [7.402, 1.899, 19.967], [8.977, 0.326, 16.178], [8.377, 9.67, 14.322], [3.849, 3.354, 18.183], [1.026, 5.898, 14.883], [5.831, 4.584, 18.103], [2.256, 4.922, 13.743], [0.297, 2.975, 17.622], [5.492, 0.783, 16.554], [9.3, 1.904, 13.933], [9.878, 10.186, 11.728], [7.418, 4.525, 20.151], [7.533, 1.005, 13.371], [3.96, 8.754, 18.219], [0.427, 8.139, 16.38], [5.888, 2.226, 13.146]]}, "structure_after_r2SCAN": {"cell_angstrom": [10.5, 10.5, 29.0], "elements": "Si O O Si O O O O O O O O O O Si O O O O Si O Si O Si O O O Si O O Si O Si Si O O O O O Si O O Si Si Si Si Si O O O O O O Si Si O O O Si Si Si Si O O O O O O Si Si O O O O O Hf O O Hf Hf O O O Hf Hf O Hf O Hf O O Hf O O O O O O O O O O Hf Hf O Hf O Hf Hf Hf O O Hf O O O O O O O O Hf O O O O O O Hf O O Hf O Hf Hf O Hf O Hf Hf Hf O O O Yb O O O O O Yb O Yb O O Ti Yb Ti O O O Yb Yb O O", "tags": "011000001100101101111111010100100110011011101011111001101100001100000110122221121212221222111222221221211121111121112211121121211222111122212122111111111111111111111", "positions_angstrom": [[5.218, 5.362, 7.939], [3.627, 6.903, 14.151], [10.266, 5.407, 10.144], [4.324, 3.213, 6.05], [1.137, 1.319, 5.866], [6.629, 0.207, 6.069], [0.399, 10.289, 8.02], [4.559, 6.758, 7.38], [0.876, 8.801, 10.104], [5.049, 8.916, 12.458], [2.836, 3.386, 5.408], [2.194, 7.564, 6.596], [1.987, 0.244, 11.836], [7.838, 1.337, 8.186], [1.342, 2.431, 9.21], [1.149, 1.054, 16.001], [4.456, 1.588, 6.179], [8.206, 1.136, 10.657], [4.659, 1.62, 15.926], [10.65, 3.209, 13.926], [5.245, 5.501, 9.519], [4.61, 9.633, 9.309], [4.252, -0.062, 10.624], [0.655, 4.63, 11.296], [0.028, 6.51, 5.448], [1.072, 8.394, 12.704], [10.154, 7.907, 7.601], [0.918, 9.527, 11.599], [5.563, 3.87, 5.174], [4.366, 4.037, 7.473], [3.175, 1.05, 11.025], [4.326, 9.26, 6.228], [7.028, 4.199, 5.876], [9.048, 5.073, 9.095], [8.881, 9.236, 9.412], [3.38, 8.829, 8.592], [7.637, 2.713, 6.084], [9.145, 6.914, 14.702], [8.463, 3.573, 9.354], [1.472, 2.885, 6.145], [6.188, 4.135, 11.422], [7.44, 9.375, 11.667], [8.243, 8.237, 14.842], [0.607, 7.782, 6.278], [5.247, 3.139, 12.39], [0.201, 0.11, 6.399], [8.606, 10.033, 10.768], [1.891, 5.432, 12.014], [1.808, 3.304, 13.816], [10.217, 4.025, 12.507], [5.74, 8.588, 9.835], [1.792, 2.91, 7.736], [9.182, 0.542, 6.088], [6.44, 5.518, 10.615], [8.719, 2.006, 9.347], [9.522, 5.233, 7.497], [7.779, 5.876, 9.716], [2.469, 1.37, 9.602], [10.381, 8.952, 8.833], [7.81, 1.194, 6.584], [5.103, 0.162, 6.62], [3.623, 8.076, 7.167], [1.399, 3.506, 10.398], [10.316, 1.863, 9.222], [5.194, 0.178, 8.228], [0.514, 9.245, 5.564], [6.644, 5.122, 7.171], [0.252, 3.848, 5.672], [9.777, 5.136, 5.91], [6.128, 8.389, 11.402], [3.996, 2.292, 11.655], [8.309, 4.967, 5.188], [1.007, 1.696, 19.386], [6.347, 8.326, 21.79], [6.348, 5.606, 21.605], [2.851, 6.861, 23.187], [2.85, 5.607, 21.605], [6.511, 9.97, 18.016], [1.143, 8.337, 18.269], [6.345, 1.606, 23.179], [1.175, 9.692, 19.933], [4.596, 0.312, 23.543], [4.586, 9.742, 19.909], [8.096, 9.443, 22.076], [1.098, 4.198, 22.093], [2.845, 3.081, 21.797], [1.785, 7.808, 14.42], [8.094, 2.753, 23.613], [9.844, 1.606, 23.181], [9.847, 3.084, 21.8], [2.926, 1.795, 17.73], [6.312, 0.704, 19.588], [8.128, 9.687, 19.955], [8.096, 8.007, 23.609], [2.841, 0.357, 21.592], [9.851, 5.612, 21.611], [9.844, 0.359, 21.592], [2.849, 8.328, 21.789], [2.728, 9.811, 17.812], [1.095, 2.752, 23.614], [6.346, 0.355, 21.591], [9.754, 4.424, 17.894], [4.597, 4.196, 22.086], [2.789, 0.662, 19.465], [1.028, 4.441, 20.008], [6.507, 5.694, 19.472], [4.599, 8.009, 23.608], [2.645, 5.574, 19.42], [8.129, 3.158, 18.301], [9.894, 5.723, 19.517], [1.034, 6.919, 19.702], [4.592, 4.797, 19.786], [6.348, 6.859, 23.188], [9.47, 1.735, 17.62], [9.829, 7.09, 17.917], [4.583, 1.813, 19.646], [8.094, 0.311, 23.548], [4.6, 5.564, 23.56], [10.332, 3.819, 15.409], [2.964, 9.472, 14.614], [6.26, 7.3, 18.317], [4.598, 9.444, 22.072], [8.192, 6.879, 19.789], [7.564, 0.938, 15.41], [8.098, 5.564, 23.566], [4.415, 4.169, 13.367], [9.848, 8.33, 21.798], [6.7, 7.954, 14.441], [9.838, 0.591, 19.485], [6.348, 3.08, 21.794], [1.105, 5.565, 23.569], [2.844, 1.606, 23.18], [3.05, 7.239, 18.333], [4.814, 8.444, 14.306], [8.122, 8.365, 18.382], [8.231, 8.757, 16.399], [1.099, 9.446, 22.074], [1.092, 0.311, 23.549], [9.85, 6.862, 23.194], [3.004, 0.417, 16.101], [8.097, 4.198, 22.091], [2.631, 4.388, 17.814], [4.595, 2.753, 23.609], [1.102, 8.008, 23.607], [10.271, 5.88, 16.054], [6.46, 1.94, 17.82], [6.37, 6.804, 11.61], [9.959, 9.691, 18.034], [4.97, 9.564, 16.096], [8.104, 1.762, 19.788], [9.661, 0.176, 15.981], [8.881, 9.583, 14.16], [4.544, 3.218, 17.973], [1.498, 5.824, 14.768], [6.561, 4.446, 17.917], [2.714, 4.905, 13.579], [0.98, 2.837, 17.443], [6.148, 0.637, 16.435], [9.838, 1.802, 13.881], [9.913, 10.178, 11.695], [8.125, 4.382, 19.963], [8.035, 0.963, 13.281], [4.647, 8.613, 18.081], [1.006, 8.127, 16.211], [6.287, 2.085, 13.004]]}, "run_times": ["melt and quench of 2 cells with the learned potential PET-MAD, 64 runs (165 atoms): 2,220 to 6,643 s each on 4 vCPUs (AMD EPYC, Intel Xeon).", "r²SCAN relaxation in VASP, 127 runs (165 atoms): 1,233 to 15,288 s each on 16 vCPUs (AMD EPYC, Intel Xeon).", "HSE06 single point in VASP, 4 runs (165 atoms): 1,239 to 1,842 s each on 16 vCPUs (AMD EPYC, Intel Xeon)."]}